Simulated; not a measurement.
{"formula": "SrGdCuTe2S", "space_group": "Cmcm", "property": "effective masses", "method": {"name": "r²SCAN+rVV10 without spin–orbit coupling or phonons, as the bare bands' conductivity masses, averaged over each edge's carriers at 300 K", "program": "The DFT code and BoltzTraP2 26.3.1", "known_error": "We have no test on magnets, whose masses depend strongly on the functional."}, "notes": ["A carrier's mass is the harmonic mean over directions.", "The distance to the next band is the least at one k-point, among the states within 0.1 eV of the edge.", "Spin–orbit coupling on its heavy atoms can change the masses markedly.", "The moments are held in their order, which a real crystal may have lost at 300 K. Another order, even of nearly the same energy, can halve or double a heavy mass.", "Coordinates of k are in the reciprocal axes of the conventional cell.", "The remaining notes are on the crystal's structure and ground state.", "Without spin–orbit coupling, a narrow gap in r²SCAN+rVV10 of a compound of Sb, Te, Hg or Tl can be too wide as well as too narrow.", "With spin–orbit coupling a gap in r²SCAN+rVV10 is usually too narrow, so it needn't be nearer the real one than the gap without.", "r²SCAN+rVV10 can choose the wrong magnetic order, or give one to a crystal that really has none."], "caution": "The crystal's structure or ground state is in some doubt; see the notes after the results.", "values": {"electron_mass_mₑ": 0.49, "electron_masses_by_direction_mₑ": {"along a": 0.28, "along b": 0.64, "along c": 1.0}, "electron_density_of_states_mass_mₑ": 0.55, "effective_density_of_conduction_states_at_300_K_per_cm3": 1e+19, "conduction_bottom_at": "zone-boundary point k = (0, 1, 0)", "distance_to_the_next_conduction_band_of_its_spin_eV": 0.59, "hole_mass_mₑ": 0.45, "hole_masses_by_direction_mₑ": {"along a": 0.21, "along b": 0.54, "along c": 18}, "hole_density_of_states_mass_mₑ": 0.96, "effective_density_of_valence_states_at_300_K_per_cm3": 2.4e+19, "valence_top_at": "Γ", "distance_to_the_next_valence_band_of_its_spin_eV": 0.02}, "structure": {"cell": {"a": 4.206, "b": 14.262, "c": 10.553}, "sites": [["Sr", "4c", 0, 0.2798, 0.25], ["Gd", "4a", 0, 0, 0], ["Cu", "4c", 0, 0.5218, 0.25], ["Te", "8f", 0, 0.3527, 0.5674], ["S", "4c", 0, 0.9357, 0.25]], "relaxed_in": "r²SCAN+rVV10", "starting_structure": "a calculated one from the Open Quantum Materials Database"}, "ground_state": {"method": "r²SCAN+rVV10", "program": "dft", "energy_above_hull_meV_per_atom": 27, "magnetic_order": "antiferromagnetic", "kind_of_order_is_decided_in_this_method": false}, "notes_on_the_results": {"notes": ["The remaining notes are on the crystal's structure and ground state.", "The magnetic order is undecided, since the lowest states are too close to rank with confidence.", "The gap depends on the order: in r²SCAN+rVV10 and on the same k-points, another state, with a net moment of 7.0 μB per formula unit, has a gap that is 0.18 eV narrower."]}, "run_times": {"this_property": ["r²SCAN+rVV10 single point with band energies, 6 runs (12 atoms, 144 k-points, spin-polarised): from 24 s (bands at 50 k-points) to 84 s (bands at 320 k-points) on 16 vCPUs, summing to 5.3 min.", "BoltzTraP2, band interpolation and Boltzmann transport (12 atoms, 10 bands, 706 irreducible k-points): 27 s on 4 vCPUs (Intel Xeon).", "Together these used 87 vCPU-minutes."]}}